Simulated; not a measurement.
{"formula": "Li8SrCd4", "space_group": "I4/mmm", "property": "electric field gradients and quadrupole couplings", "method": {"name": "r²SCAN", "program": "dft", "known_error": "In our tests on 74 crystals, 83 quadrupole couplings of various elements lay typically 10% from the measured ones, and within 25% four times in five, though small ones can be far off."}, "notes": ["The gradients are for atoms at rest. Vzz is the tensor's principal value of largest size. A coupling is the size of eQVzz/h, for the isotope's tabulated quadrupole moment Q (Stone, IAEA, INDC(NDS)-0833, 2021). A site's number counts its element's sites in the structure's order."], "caution": "Some of these results are doubtful; see the notes after them.", "values": {"sites": {"Li1": {"Vzz_1e21_V_per_m2": 0.11, "asymmetry": 0.37, "Vzz_axis": "at right angles to c (towards a neighbouring Li)", "isotope": "7Li", "quadrupole_coupling_size_MHz": 0.107, "highest_NQR_line_MHz": 0.055}, "Li2": {"Vzz_1e21_V_per_m2": -0.1, "asymmetry": 0.37, "Vzz_axis": "at right angles to c", "isotope": "7Li", "quadrupole_coupling_size_MHz": 0.098, "highest_NQR_line_MHz": 0.05}, "Sr": {"Vzz_1e21_V_per_m2": 2.53, "asymmetry": 0.0, "isotope": "87Sr", "quadrupole_coupling_size_MHz": 18.7, "highest_NQR_line_MHz": 3.11}, "Cd": {"Vzz_1e21_V_per_m2": -3.77, "asymmetry": 0.22}}}, "structure": {"cell": {"a": 9.981, "c": 5.683}, "sites": [["Li", "8i", 0.3513, 0, 0], ["Li", "8j", 0.2692, 0.5, 0], ["Sr", "2a", 0, 0, 0], ["Cd", "8f", 0.25, 0.25, 0.25]], "relaxed_in": "r²SCAN", "starting_structure": "a calculated one from the Alexandria database"}, "ground_state": {"method": "r²SCAN", "program": "dft", "energy_above_hull_meV_per_atom": 14, "magnetic_order": "none"}, "notes_on_the_results": {"notes": ["At Sr and Cd, a coarser mesh of k-points may change the gradient by up to a quarter, or by 0.04 × 10²¹ V/m² where it is small."]}, "run_times": {"this_property": ["r²SCAN single point with electric field gradients (13 atoms, 768 k-points): 5 s on 16 vCPUs (AMD EPYC).", "r²SCAN single point with electric field gradients (13 atoms, 320 k-points): 11 s on 4 vCPUs (AMD EPYC).", "Together these used 2.1 vCPU-minutes."]}}